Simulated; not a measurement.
{"formula": "La2Ru2Ga2C", "space_group": "C2/m", "property": "Bader charges", "method": {"name": "r²SCAN, with Bader's analysis of the density", "program": "our DFT code", "known_error": "In our tests on over 100 crystals, our DFT code's and VASP's mean charges of an element differed by 0.01 e in the median, and by about 0.3 e at most, in perchlorates, where our DFT code's match a calculation with all the electrons."}, "notes": ["A Bader charge is not an oxidation state: in a salt it's usually smaller, and in an alloy it also counts how the atoms share the space.", "Our own script averages the atoms' charges, and gives any maximum of the density on a bond between two like atoms of a non-metal or metalloid to those atoms.", "Electrons between the atoms, as in an electride, count as an atom's unless the density has a maximum there."], "values": {"mean_charges_e": {"La": 1.56, "Ru": -0.61, "Ga": -0.4, "C": -1.1}, "mean_basin_volumes_Å3": {"La": 22.4, "Ru": 21.0, "Ga": 20.3, "C": 12.6}}, "structure": {"cell": {"a": 11.55, "b": 4.274, "c": 7.438, "beta": 130.33}, "sites": [["La", "4i", 0.4423, 0, 0.1764], ["Ru", "4i", 0.1929, 0, 0.2978], ["Ga", "4i", 0.1684, 0, 0.6108], ["C", "2a", 0, 0, 0]], "relaxed_in": "r²SCAN", "starting_structure": "a calculated one from the Alexandria database"}, "ground_state": {"method": "r²SCAN", "program": "our DFT code", "energy_above_hull_meV_per_atom": 0, "magnetic_order": "none"}, "run_times": {"this_property": ["Our DFT code, r²SCAN single point with Bader charges (7 atoms, 672 k-points): 13 s on 16 vCPUs (AMD EPYC)."]}}